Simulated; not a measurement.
{"formula": "Te", "space_group": "P3_121", "property": "a dopant's or impurity's charge states, levels and formation energy", "of": {"defect": "interstitial Ti"}, "series": ["Guests between the atoms in Te (P3_121)", "Ti between the atoms in different crystals"], "results": {"r²SCAN+rVV10": {"method": {"name": "r²SCAN+rVV10 supercell at one k-point, searched from several starting structures in PBEsol, corrected for its size, and set against HSE06's band edges, with the energies of the states that are stable or nearly so from a larger supercell of 117 atoms at four k-points", "program": "VASP 6.6.1 for the supercells and the alignment of the band edges, and our DFT code for the host's permittivities, gap in HSE06 and competing phases, with our own scripts for the search, the relaxations and the size correction", "known_error": "As it's run here, against 10 measured levels of interstitials (all in Si or Ge), this method was 0.08 eV off on average, or 7% of the gap (18% at worst), where guessing mid-gap is 27% off. Any that it didn't find in the gap (2) count as at its edge. That passed our mark. For impurities of all sorts it missed our pass mark in Ge, since it lacked over a fifth of the levels and it often mistook the change from one guest to another: 29 levels were 24% of the gap off on average, and mostly too high. The tests of the method as it's run here weren't blind: the calculation, and our rules for which values count, were refined after results on those cases had been seen, though nothing was fitted to them. Formation energies were checked only for 8 interstitial 3d metals in Si, and were 0.43 eV (16%) from measured ones on average, and mostly too low.", "formation_energies": "They are VASP's, all lowered by 0.02 eV, which is our DFT code's difference from it on single points at a charge of +1, each with its own elements. That is because VASP's PAW files here are lighter."}, "values": {"host_band_gap_in_HSE06_eV": 0.61, "stable_charges": null, "transition_levels": [{"charges": "+3/+2", "above_valence_band_eV": 0.05, "below_conduction_band_eV": 0.57}, {"charges": "+2/+1", "above_valence_band_eV": 0.28, "below_conduction_band_eV": 0.33}, {"charges": "+1/0", "above_valence_band_eV": null, "below_conduction_band_eV": null}], "formation_energy_with_fermi_level_at_valence_band_top_eV": {"+4": 1.59, "+3": 1.56, "+2": 1.61, "+1": 1.89, "0": null}, "formation_energy_with_fermi_level_in_mid_gap_eV": 2.2, "growth_for_these_energies": {"favours_the_defect": "most", "chemical_potentials_from_elements_at_0_K_eV": {"Ti": -2.5}, "in_equilibrium_with": ["solid TiTe₂ from the Materials Project"]}, "unpaired_electrons": {"+3": 1, "+2": null, "+1": 1}, "capture_of_a_carrier": {"check_of_the_relaxation_energy": {"method": "r²SCAN+rVV10 in VASP, on its own structures, corrected for each cell's size", "in_the_first_supercell_at_one_k_point_eV": 0.06, "in_117_atoms_with_four_k_points_eV": 0.02}, "charge_before": 2, "captures": "electron", "zero_phonon_line_eV": 0.33, "relaxation_energy_eV": 0.06, "mean_phonon_energy_meV": null, "huang_rhys_factor": null, "classical_barrier_to_nonradiative_capture_eV": null, "emission_peak_if_radiative_eV": 0.27, "emission_width_at_300_K_eV": 0.13}}, "bader_charges": {"method": "Bader's partition of r²SCAN+rVV10's density in our DFT code, on VASP's structures and spins, in units of e. They are usually much smaller than formal charges.", "by_the_cell's_charge": {"+3": {"guest": 1.42, "nearest_neighbours": [{"element": "Te", "count": 7, "mean_charge": -0.14, "in_the_perfect_crystal": 0.0}]}, "+2": {"guest": 1.42, "nearest_neighbours": [{"element": "Te", "count": 6, "mean_charge": -0.19, "in_the_perfect_crystal": 0.0}]}, "+1": {"guest": 1.35, "nearest_neighbours": [{"element": "Te", "count": 6, "mean_charge": -0.2, "in_the_perfect_crystal": 0.0}]}, "−1": {"guest": 1.36, "nearest_neighbours": [{"element": "Te", "count": 7, "mean_charge": -0.24, "in_the_perfect_crystal": 0.0}]}}}, "second_code": {"method": "Our DFT code repeated the stable states in r²SCAN+rVV10 as single points on VASP's structures and spins, with its own PAW files and its own energies of the elements. It then searched each for a lower electronic state, with the spin free and the atoms held. The structures, the band edges, any change in a larger supercell and any hydrogen-like estimate are taken from the first calculation, so those aren't checked.", "levels_above_valence_band": {"(+3/+2)": {"VASP_eV": 0.05, "dft_eV": 0.05, "difference_as_percent_of_the_gap": 1.3}, "(+2/+1)": {"VASP_eV": 0.28, "dft_eV": 0.29, "difference_as_percent_of_the_gap": 1.3}}, "formation_energy_from_the_elements_in_mid_gap": {"VASP_eV": -0.29, "dft_eV": -0.31, "difference_as_percent": -7.7}, "search_by_charge": {"+3": "It found no state more than 0.05 eV lower.", "+2": "It found no state more than 0.05 eV lower.", "+1": "It found no state more than 0.05 eV lower.", "−1": "It found no state more than 0.05 eV lower."}}}, "HSE06": {"method": {"name": "HSE06 supercell at one k-point, with the atoms relaxed from where r²SCAN+rVV10 left them after a search in PBEsol, and corrected for its size, with r²SCAN+rVV10's changes of energy in a larger supercell of 117 atoms at four k-points", "program": "Our DFT code, after the semilocal runs in VASP 6.6.1, with our own scripts for the search, the relaxations and the size correction", "known_error": "As it's run here, against 9 measured levels of interstitials (all in Si or Ge), this method was 0.13 eV off on average, or 12% of the gap (28% at worst), where guessing mid-gap is 26% off. Any that it didn't find in the gap (2) count as at its edge. That missed our pass mark, since it lacked over a fifth of the levels. It gave no value for 1 more. For impurities of all sorts it missed our pass mark in Ge, since it lacked over a fifth of the levels and it often mistook the change from one guest to another: 30 levels were 24% of the gap off on average, and mostly too high. The tests of the method as it's run here weren't blind: the calculation, and our rules for which values count, were refined after results on those cases had been seen, though nothing was fitted to them."}, "values": {"host_band_gap_eV": 0.61, "stable_charges": [3, 2, 1, 0], "further_charges_may_be_stable": true, "transition_levels": [{"charges": "+3/+2", "above_valence_band_eV": 0.0, "below_conduction_band_eV": 0.61}, {"charges": "+2/+1", "above_valence_band_eV": 0.28, "below_conduction_band_eV": 0.34}, {"charges": "+1/0", "above_valence_band_eV": null, "below_conduction_band_eV": null}]}}, "DD-RSH-CAM": {"method": {"name": "DD-RSH-CAM supercell at one k-point, with the atoms relaxed from where r²SCAN+rVV10 left them after a search in PBEsol, and also from where the other hybrid did, and corrected for its size, with r²SCAN+rVV10's changes of energy in a larger supercell of 117 atoms at four k-points", "program": "Our DFT code, after the semilocal runs in VASP 6.6.1, with our own scripts for the search, the relaxations and the size correction", "known_error": "As it's run here, against 9 measured levels of interstitials (all in Si or Ge), this method was 0.23 eV off on average, or 20% of the gap (54% at worst), and mostly too high, where guessing mid-gap is 26% off. Any that it didn't find in the gap (2) count as at its edge. That missed our pass mark, since it lacked over a fifth of the levels. It gave no value for 1 more. For impurities of all sorts it missed our pass mark in Ge, since it lacked over a fifth of the levels and it often mistook the change from one guest to another: 30 levels were 23% of the gap off on average, and mostly too high. The tests of the method as it's run here weren't blind: the calculation, and our rules for which values count, were refined after results on those cases had been seen, though nothing was fitted to them."}, "values": {"host_band_gap_eV": 0.41, "stable_charges": [2, 1, 0], "further_charges_may_be_stable": true, "transition_levels": [{"charges": "+2/+1", "above_valence_band_eV": 0.31, "below_conduction_band_eV": 0.1}, {"charges": "+1/0", "above_valence_band_eV": null, "below_conduction_band_eV": null}]}}}, "agreement": "The functionals HSE06 and DD-RSH-CAM agree that this defect can turn positive (a donor level), but not on its charges: in HSE06 it is stable at a charge of +3, +2, +1 and 0; in DD-RSH-CAM at +2, +1 and 0. A level counts here however deep it is, and needn't dope the crystal. Further charges may be stable in each. The defect has no settled list of charges in r²SCAN+rVV10. Of the levels that can be compared, (+2/+1) differs most: r²SCAN+rVV10, HSE06 and DD-RSH-CAM put it 46%, 46% and 76% of the way up their gaps, and differ by 30% of the gap. Levels that aren't settled in r²SCAN+rVV10, HSE06 and DD-RSH-CAM are left out of this comparison, and may differ more. These results aren't independent: the hybrids start from r²SCAN+rVV10's structures and spins, or from each other's, and try no other charge, and r²SCAN+rVV10 takes HSE06's band edges. At a charge of +2 their spins differ, with a net moment of 0 μB in r²SCAN+rVV10, 2 μB in HSE06 and 2 μB in DD-RSH-CAM.", "formation_energy_from_the_elements_in_mid_gap": {"about": "The guest comes from its element at 0 K, and any atom that it replaces returns to its own, so no compound limits their chemical potentials. The Fermi level is in the middle of HSE06's gap, and each method has its own lowest charge there. The elements have r²SCAN's structures and magnetic orders in each method, but for weak moments and moves worth under 0.05 eV, and any change that r²SCAN found in a larger supercell is added in each. Unless it's noted otherwise, the r²SCAN and rev-vdW-DF2 values are VASP's, shifted by our DFT code's difference from it on single points in r²SCAN. The HSE06 value comes from the same code and supercells as its levels, with no dispersion forces. The rev-vdW-DF2 value comes from single points in VASP on r²SCAN's structures and spins, at each charge within 0.5 eV of the lowest in r²SCAN. HSE06's and rev-vdW-DF2's formation energies haven't been checked against measurements. The charge in mid-gap is +1 in r²SCAN+rVV10, +2 in rev-vdW-DF2.", "r²SCAN+rVV10": {"program": "VASP, shifted towards our DFT code", "charge": 1, "energy_eV": -0.31}, "HSE06": {"no_value": "It isn't settled in this method."}, "rev-vdW-DF2": {"program": "VASP, shifted towards our DFT code", "charge": 2, "energy_eV": -0.28}, "agreement": {"on_the_sign": "they agree", "spread_eV": 0.03, "spread_as_percent_of_the_mean_size": 10}}, "explaining_quantities": {"about": "These are for the first supercell, and the charges that came out stable, except those whose energy is only an estimate. Each functional relaxes from the last one's structure, and stops once it's predicted to gain under 8 meV more (16 in r²SCAN, after its first step), so distances may be a few hundredths of an Å off its own minimum, or still the last one's. One k-point can split bonds that should be equal, by as much as 6% for a soft centre in a narrow gap, and so a splitting of that size doesn't show a real distortion. A guest's move off its site may be false too. Orbitals are Kohn–Sham ones at the supercell's one k-point, which misses the band edges, and count from that functional's own valence-band top with no correction for the cell's charge, so they aren't transition levels. The nearest atoms needn't all be bonded.", "host_band_edges_on_r²SCAN+rVV10's_structure_with_the_mean_potentials_aligned": {"r²SCAN+rVV10": {"valence_band_top_eV": 0.0, "conduction_band_bottom_eV": 0.29}, "HSE06": {"valence_band_top_eV": -0.22, "conduction_band_bottom_eV": 0.39}}, "host_static_permittivity_in_r²SCAN_principal_values": [36.9, 36.9, 52.2], "r²SCAN+rVV10": {"moments_and_shares": "within VASP's atomic spheres", "by_charge": {"+3": {"is_settled": false, "nearest_atoms_Å": {"Te": [2.69, 2.76, 2.78, 2.82, 2.94, 2.99, 3.27]}, "largest_move_of_a_host_atom_Å": 0.29, "the_cell's_moment_μB": 1, "moment_on_the_guest_μB": 0.64, "highest_filled_orbital": {"eV": -0.27, "percent_on_the_guest": 27}, "lowest_empty_orbital": {"eV": 0.14, "percent_on_the_guest": 19}}, "+2": {"is_settled": false, "nearest_atoms_Å": {"Te": [2.65, 2.67, 2.77, 2.79, 2.93, 3.03, 3.29]}, "largest_move_of_a_host_atom_Å": 0.43, "the_cell's_moment_μB": 0, "highest_filled_orbital": {"eV": -0.25, "percent_on_the_guest": 19}, "lowest_empty_orbital": {"eV": 0.28, "percent_on_the_guest": 46}}, "+1": {"is_settled": false, "nearest_atoms_Å": {"Te": [2.61, 2.7, 2.77, 2.81, 2.91, 3.0]}, "largest_move_of_a_host_atom_Å": 0.43, "the_cell's_moment_μB": 1, "moment_on_the_guest_μB": 0.67, "highest_filled_orbital": {"eV": -0.01, "percent_on_the_guest": 47}, "lowest_empty_orbital": {"eV": 0.46, "percent_on_the_guest": 16}}, "-1": {"is_settled": false, "nearest_atoms_Å": {"Te": [2.64, 2.67, 2.74, 2.82, 2.99, 3.05, 3.16]}, "largest_move_of_a_host_atom_Å": 0.58, "the_cell's_moment_μB": 1, "moment_on_the_guest_μB": 0.61, "highest_filled_orbital": {"eV": 0.12, "percent_on_the_guest": 40}, "lowest_empty_orbital": {"eV": 0.49, "percent_on_the_guest": 12}}}}, "HSE06": {"moments_and_shares": "Hirshfeld's and Voronoi's, in our DFT code", "by_charge": {"+3": {"nearest_atoms_Å": {"Te": [2.78, 2.8, 2.84, 2.85, 2.92, 2.93, 3.23, 3.47]}, "largest_move_of_a_host_atom_Å": 0.32, "the_cell's_moment_μB": 1, "moment_on_the_guest_μB": 0.98, "highest_filled_orbital": {"eV": -0.36, "percent_on_the_guest": 1}, "lowest_empty_orbital": {"eV": 0.61, "percent_on_the_guest": 26}}, "+2": {"nearest_atoms_Å": {"Te": [2.81, 2.87, 2.88, 2.89, 2.94, 3.04, 3.24, 3.33]}, "largest_move_of_a_host_atom_Å": 0.36, "the_cell's_moment_μB": 2, "moment_on_the_guest_μB": 1.61, "highest_filled_orbital": {"eV": -0.35, "percent_on_the_guest": 16}, "lowest_empty_orbital": {"eV": 0.91, "percent_on_the_guest": 10}}, "+1": {"nearest_atoms_Å": {"Te": [2.64, 2.67, 2.81, 2.84, 2.89, 3.06]}, "largest_move_of_a_host_atom_Å": 0.46, "the_cell's_moment_μB": 1, "moment_on_the_guest_μB": 0.97, "highest_filled_orbital": {"eV": -0.13, "percent_on_the_guest": 12}, "lowest_empty_orbital": {"eV": 1.01, "percent_on_the_guest": 7}}}}, "DD-RSH-CAM": {"moments_and_shares": "Hirshfeld's and Voronoi's, in our DFT code", "by_charge": {"+2": {"nearest_atoms_Å": {"Te": [2.85, 2.89, 2.94, 2.94, 2.95, 3.04, 3.2, 3.25]}, "largest_move_of_a_host_atom_Å": 0.36, "the_cell's_moment_μB": 2, "moment_on_the_guest_μB": 1.68, "highest_filled_orbital": {"eV": -0.37, "percent_on_the_guest": 2}, "lowest_empty_orbital": {"eV": 0.69, "percent_on_the_guest": 5}}, "+1": {"nearest_atoms_Å": {"Te": [2.68, 2.7, 2.83, 2.86, 2.9, 3.05]}, "largest_move_of_a_host_atom_Å": 0.46, "the_cell's_moment_μB": 1, "moment_on_the_guest_μB": 1.09, "highest_filled_orbital": {"eV": -0.09, "percent_on_the_guest": 9}, "lowest_empty_orbital": {"eV": 0.75, "percent_on_the_guest": 5}}}}}, "structure": {"host": {"relaxed_in": "r²SCAN+rVV10", "relaxed_by": "our DFT code", "cell": {"a": 4.472, "c": 5.946}, "sites": [["Te", "3a", 0.2642, 0, "1/3"]], "starting_structure": "a measured one from the Crystallography Open Database"}, "defect_in_r²SCAN+rVV10": {"supercell_vectors_Å": [[-13.417, 0.0, 0.0], [-6.708, -11.619, 0.0], [-6.708, 3.873, 11.891]], "the_16_nearest_atoms_from_the_guest_by_charge_Å": {"+3, not settled": [["Te", 0.05, -0.46, -2.65], ["Te", -2.27, 1.51, -0.45], ["Te", 0.16, -2.76, -0.3], ["Te", 2.44, 1.31, -0.53], ["Te", -0.39, 2.44, 1.6], ["Te", 1.95, -1.55, 1.65], ["Te", -2.46, -1.52, 1.54], ["Te", 0.13, -0.6, 3.62], ["Te", -2.07, 3.58, -2.5], ["Te", 2.34, 3.51, -2.54], ["Te", -0.34, 2.32, -4.37], ["Te", -4.32, -0.44, -2.44], ["Te", 4.09, 2.35, 1.62], ["Te", -4.31, -2.54, -0.45], ["Te", 2.13, -1.61, -4.53], ["Te", 0.21, 5.25, -0.43]], "+2, not settled": [["Te", -0.08, -0.22, -2.64], ["Te", 0.11, -2.67, -0.05], ["Te", -2.25, 1.58, -0.38], ["Te", 2.38, 1.4, -0.44], ["Te", 1.8, -1.36, 1.87], ["Te", -0.42, 2.47, 1.7], ["Te", -2.43, -1.41, 1.7], ["Te", -0.02, -0.38, 3.81], ["Te", 2.29, 3.62, -2.42], ["Te", -4.33, -0.37, -2.31], ["Te", -2.11, 3.74, -2.44], ["Te", -4.3, -2.43, -0.29], ["Te", 1.95, -1.49, -4.3], ["Te", 4.05, 2.4, 1.75], ["Te", -0.38, 2.62, -4.32], ["Te", 4.61, -0.42, -2.3]], "+1, not settled": [["Te", -0.14, 0.2, 2.6], ["Te", 0.16, 2.7, 0.09], ["Te", -2.24, -1.6, 0.34], ["Te", 2.43, -1.34, 0.43], ["Te", 1.78, 1.39, -1.83], ["Te", -0.4, -2.45, -1.68], ["Te", -2.5, 1.43, -1.68], ["Te", -0.05, 0.31, -3.81], ["Te", 2.29, -3.56, 2.36], ["Te", -4.35, 0.37, 2.3], ["Te", -4.28, 2.44, 0.28], ["Te", 1.93, 1.52, 4.28], ["Te", -2.19, -3.78, 2.41], ["Te", 4.1, -2.38, -1.72], ["Te", -0.4, -2.63, 4.34], ["Te", 4.62, 0.42, 2.32]], "-1, not settled": [["Te", 0.03, -0.2, -2.63], ["Te", -2.18, 1.44, -0.55], ["Te", 0.31, -2.72, -0.08], ["Te", 2.5, 1.26, -0.34], ["Te", 0.26, 2.4, 1.75], ["Te", 2.03, -1.38, 1.8], ["Te", -2.22, -1.48, 1.69], ["Te", 0.25, -0.39, 3.78], ["Te", -1.83, 3.69, -2.44], ["Te", -4.15, -2.56, -0.33], ["Te", 2.63, 3.43, -2.3], ["Te", -4.3, -0.5, -2.34], ["Te", 2.24, -1.46, -4.19], ["Te", -0.04, 2.63, -4.29], ["Te", -2.38, -1.54, -4.23], ["Te", -1.73, 3.35, 3.58]]}}}, "notes": {"on all the methods": ["Charges from +4 to −4 were calculated, in a supercell of 54 atoms whose images lie 13.4 Å apart. There, at one mean-value k-point, away from Γ, VASP relaxed 146 defect structures with PBEsol, and then, with r²SCAN+rVV10, the best at each charge that the defect held. A relaxation stops, often at its first step in the second functional, once it is predicted to gain under 4 meV more in the first or 8 meV in the second (16 after its first step), and that gain is counted. One that runs out of steps may have up to 50 meV left. The size correction (after Kumagai and Oba) uses a static permittivity of 37 to 52 by axis. Across a direct gap of only 0.37 eV that permittivity may be too large, and so the correction too small. It may also be unconverged. Of the structures in PBEsol, 100 began from random places, at charges of +4, +3, +2, +1, 0, −1, −2, −3 and −4, and one of these came to no usable end. Where PBEsol left other forms near the best there, the lowest few were relaxed in r²SCAN+rVV10 too. Last, two in PBEsol began from the best structure of a nearby charge. That stage, with its finds carried to nearby charges, lowered the first supercell's own state by 0.08 eV at +1, 0.11 eV at 0, 0.21 eV at −1 and 0.09 eV at −2. Since the first supercell's size can decide between close structures, twelve more of them, at charges of +4, +3, 0, −1, −2, −3 and −4, were relaxed in r²SCAN+rVV10 in a larger one too. For the charge −4 such a structure lies 0.17 eV (28% of HSE06's gap) below the earlier choice there, and 0.17 eV above it in the first supercell. It takes that one's place in both cells. A structure that was replaced didn't go on to the hybrids, in which it could be the lower.", "Only its likeliest places and some random ones were calculated, so a lower one may have been missed.", "A guest that takes a host atom's site, and leaves that atom between the others, can count as this defect too, but the search often misses such forms. The values aren't compared with those of the two as separate defects, which may cost less.", "Only the nearest neighbours are listed, so longer bonds may be left out.", "Every value leaves out spin–orbit coupling, which in r²SCAN+rVV10 narrows the host's gap by 0.18 eV (56%).", "The host was relaxed with its symmetry kept. On a coarser k-mesh that both codes took, VASP's gap with the supercell's PAW files differs from our DFT code's in HSE06 by −0.056 eV (−9.1%), and in DD-RSH-CAM by −0.037 eV (−9.0%). The conduction-band bottom is set by our DFT code's gap, so depths below it from VASP's cells would change by as much against VASP's own.", "DD-RSH-CAM's share of exact exchange comes from the electronic permittivity in r²SCAN, and wasn't made self-consistent. Fitted to the screening in the random-phase approximation on r²SCAN's bands, its inverse range is 1.17 Å⁻¹.", "Spin–orbit coupling closes the host's gap in r²SCAN, or nearly does, and may invert its bands, so that gap's change may understate how far the edges move.", "The search can still miss a lower structure. In 91 settled defects of a random sample, twelve further random starting structures at each charge that they held lowered the least energy at some Fermi level by over 0.1 eV in 11, in r²SCAN's first supercell. The median of those falls was 0.4 eV (17% of the gap), and the largest 1.9 eV. Counting unstable charges too, 27 of 424 states fell by over 0.1 eV. This record's values include no such further random structures.", "At a charge of +1, 0, −1 and −2, the stage with random starts replaced the search's earlier state, for a gain of under 0.5 eV. That earlier state may not have gone on to any larger supercell or hybrid, where it could be the lower. ", "To scale any error here, 0.1 eV is 16% of this crystal's gap in HSE06. The tests and other runs of ours that the methods' notes cite mostly used earlier builds of the programs."], "on r²SCAN+rVV10": ["Aligned by the mean electrostatic potential, HSE06's valence-band top lies 0.22 eV below r²SCAN+rVV10's, and its conduction-band bottom 0.10 eV above r²SCAN+rVV10's, whose gap is 0.29 eV with the supercell's settings. Unless it is said below, a deep level stays put while those edges move, so its depth changes by that edge's shift.", "With r²SCAN+rVV10, VASP also relaxed the states that are stable or nearly so in a larger supercell, of 117 atoms whose images lie 17.2 Å apart, and corrected them likewise. That changed their energies by −0.22 eV at +4, −0.17 eV at +3, −0.09 eV at +2, +0.01 eV at +1, +0.13 eV at 0, +0.13 eV at −1, +0.32 eV at −2, +0.69 eV at −3 and +0.71 eV at −4. In that cell they and the perfect crystal were last relaxed with four k-points in place of one, which by itself changed their energies by up to 0.08 eV. The results include those changes, while the structures and the relaxation that follows a capture are the first cell's. Any other charge takes the change of the nearest one that was repeated, or of that one's earlier structure where the larger cell chose another. Counting from the valence-band top, and with the structures that the larger cell chose, the first cell alone gave (+2/+1) at 0.19 eV; (+1/0) at 0.50 eV; (0/−2) at 0.56 eV; (−2/−3) at 0.60 eV.", "The level (+1/0) isn't given: a further electron may well be held like the one before it, but this method can't show how deeply. Whatever that state's energy, the charges +1 and −1 cross 0.59 eV above the valence-band top and 0.02 eV below the conduction-band bottom, so the donor level is at least that deep.", "At a charge of +3, with one unpaired electron and 68% of the atoms' spin on one Ti, it has 7 Te at 2.69 to 3.27 Å. At a charge of +2, it has 6 Te at 2.65 to 3.03 Å. At a charge of +1, with one unpaired electron and 61% of the atoms' spin on one Ti, it has 6 Te at 2.61 to 3.00 Å. At a charge of −1, with one unpaired electron and 58% of the atoms' spin on one Ti, it has 7 Te at 2.64 to 3.16 Å.", "From its element at 0 K, whatever else that would form, it costs 2.50 eV less.", "At a charge of +2 the defect can capture an electron from the conduction-band bottom, which frees 0.33 eV. The atoms then move, by 2.9 amu^½ Å in mass-weighted distance, and give 0.06 eV to phonons, so the emission peaks at 0.27 eV. They relax too little within the cell for the phonons' energy to be told from noise, but by a classical estimate the band is 0.13 eV wide at half its height at 300 K. As it came, that energy is 10 meV, for a Huang–Rhys factor of 6.1, which is only for information. The two states' parabolas cross 0.29 eV up, which is the classical barrier to capture without light. Any error in HSE06's gap passes into these energies. The two charges' structures weren't found in matching places and orientations, and copies that are alike in the crystal can differ in energy in this supercell at its one k-point. So the final state was relaxed again from its copy nearest the initial structure, and ended 0.05 eV higher. The forces lead towards that copy, so the relaxation and distance above are to it. This isn't the light of a transition within Ti's own d or f shells, which wasn't calculated. With so little relaxation the barrier can't be told from noise either. In our tests of an earlier version of this method in GaN, emission peaks were 0.15 to 0.9 eV too low, or 4 to 26% of its gap.", "Where Ti has a partly filled d or f shell, its levels are less sure, since r²SCAN misplaces such a shell. The spin isn't settled, since in the first supercell, with two unpaired electrons the charge of +2 lies only about 0.09 eV higher than with none. That near the valence-band top, and at so high a charge, (+3/+2) and (+2/+1) may not lie in the gap at all, given the error of the correction for the cell's size.", "These further numbers aren't settled. By r²SCAN+rVV10's own states, at +4, +3, +2, +1, 0, −1, −2, −3 and −4, (+1/0) lies 0.01 eV inside the conduction band.", "Whether a charge more negative than 0 is stable isn't known, since that turns on an energy that this method can't give.", "These numbers aren't settled, and are only for information. The charges that came out stable are +3, +2, +1 and −1. With the Fermi level at the valence-band top, the formation energy came out at 2.50 eV or less at a charge of 0, 3.07 eV at −1, 3.83 eV at −2, 4.80 eV at −3 and 5.47 eV at −4. A bound isn't a run's energy, but that of the next charge with a weakly bound carrier added. Counted from the valence-band top, the runs put the level (+1/−1) at 0.59 eV.", "At a charge of +4, where it isn't stable, the last carriers may be the band's own, which only so small a cell holds near the defect. The level (+3/+2) lies inside r²SCAN's own valence band, and would leave the gap if it moved with that edge to HSE06's. The charge +2 is stable by only 0.12 eV, which is within this method's error, so it may not be stable at all.", "The chemical potentials rest on energies at 0 K in r²SCAN+rVV10, by our DFT code, of the elements, the host and any competing phases, each relaxed within its symmetry and searched for lower magnetic states in small cells. Those phases were picked from lists of known and predicted crystals by earlier calculations and learned potentials' estimates, so one may have been missed. Unmeasured cells that seem to be only the host with a little of the guest weren't counted."], "on HSE06": ["Our DFT code then relaxed the perfect cell and 14 of the defect's structures in HSE06, on the same lattice but without dispersion forces. The perfect cell's atoms moved by up to 0.03 Å, which gained 0.23 eV, and the defect's structures were given the same moves beforehand. The valence-band top and the gap of 0.61 eV are HSE06's by our DFT code for the crystal's own cell, whose atoms were relaxed likewise, but on a k-mesh and with its symmetry kept. That hardly changed the gap.", "At each structure's end our DFT code searched for a lower electronic state, with the net spin free. The atoms were held in that search, so it can miss a state that is lower only once they have moved. For the states that count it found none more than 0.03 eV lower.", "With r²SCAN+rVV10, VASP also relaxed the states that are stable or nearly so in a larger supercell, of 117 atoms whose images lie 17.2 Å apart, and corrected them likewise. That changed their energies by −0.22 eV at +4, −0.17 eV at +3, −0.09 eV at +2, +0.01 eV at +1, +0.13 eV at 0, +0.13 eV at −1, +0.32 eV at −2, +0.69 eV at −3 and +0.71 eV at −4. In that cell they and the perfect crystal were last relaxed with four k-points in place of one, which by itself changed their energies by up to 0.08 eV. HSE06 wasn't run in that cell, and its energies at those charges are given the same changes. Any other charge takes the change of the nearest one that was repeated, or of that one's earlier structure where the larger cell chose another.", "As the Fermi level rises through the gap, the defect's charge goes from +3 to +2, then +1, then 0. (+3/+2) lies 0.00 eV above the valence-band top and 0.61 eV below the conduction-band bottom. (+2/+1) lies 0.28 eV above the valence-band top and 0.34 eV below the conduction-band bottom. (+1/0) isn't settled: at a charge of 0, a further electron may well be held like the one before it, but this method can't show by how much. It isn't known whether the defect can turn negative.", "Counting from the valence-band top, the study from r²SCAN+rVV10's energies, in the same gap, has (+3/+2) at 0.05 eV; (+2/+1) at 0.28 eV; (+1/−1) unsettled at 0.59 eV. Not all of that study's levels are settled.", "At a charge of +3, with one unpaired electron and 87% of the atoms' spin on one Ti, it has 7 Te at 2.78 to 3.23 Å. At a charge of +2, with two unpaired electrons and 80% of the atoms' spin on one Ti, it has 8 Te at 2.81 to 3.33 Å. At a charge of +1, with one unpaired electron and 74% of the atoms' spin on one Ti, it has 6 Te at 2.64 to 3.06 Å.", "The defect's own relaxation in HSE06 gained 0.09 eV at +4, 0.17 eV at +3, 0.13 eV at +2, 0.09 eV at +1, 0.19 eV at 0, 0.17 eV at −1, 0.33 eV at −2, 0.54 eV at −3 and 0.43 eV at −4.", "At a charge of +2 the defect can capture an electron from the conduction-band bottom, which frees 0.34 eV. Its luminescence isn't settled, since in one parabola the forces would account for under half of the relaxation within the cell (as where a bond forms or breaks, or more rarely where one k-point sets the two states' unlike orientations apart in energy). The atoms then move, by 12.2 amu^½ Å in mass-weighted distance. Any error in HSE06's gap passes into these energies.", "Where Ti has a partly filled d or f shell, its levels are less sure, since its starting structures and spins come from semilocal functionals, and a hybrid too can misplace such a shell. That near the valence-band top, and at so high a charge, (+3/+2) and (+2/+1) may not lie in the gap at all, given the error of the correction for the cell's size.", "These further numbers aren't settled. By HSE06's own states, at +4, +3, +2, +1, 0, −1, −2, −3 and −4, (+1/0) lies 0.17 eV inside the conduction band.", "The search was cut short on the side of more negative charges, so one that isn't counted may be stable near the conduction band."], "on DD-RSH-CAM": ["Our DFT code then relaxed the perfect cell and 15 of the defect's structures in DD-RSH-CAM, on the same lattice but without dispersion forces. The perfect cell's atoms moved by up to 0.01 Å, which gained 0.02 eV, and the defect's structures were given the same moves beforehand. The valence-band top and the gap of 0.41 eV are DD-RSH-CAM's by our DFT code for the crystal's own cell, whose atoms were relaxed likewise, but on a k-mesh and with its symmetry kept. That hardly changed the gap. DD-RSH-CAM's share of exact exchange falls from 100% at short range to 3% at long range, which is the inverse of the crystal's electronic permittivity, and is half way between at 0.4 Å.", "At each structure's end our DFT code searched for a lower electronic state, with the net spin free. The atoms were held in that search, so it can miss a state that is lower only once they have moved. At a charge of +4 it found a state 0.09 eV lower, with a net moment of 2.0 μB, which isn't counted, since a carrier is in a band or a wide orbital there, which gains too much by exchange with itself in so small a cell. At a charge of −2 the state that counts is that search's, with opposed moments and no net spin, and lies 0.14 eV below the state with no net spin from which the search began, which is part of its gain on relaxing.", "At a charge of 0 the defect was also relaxed from the structure and spin that it has in HSE06, which gave the state that counts, whose gain on relaxing is from there.", "With r²SCAN+rVV10, VASP also relaxed the states that are stable or nearly so in a larger supercell, of 117 atoms whose images lie 17.2 Å apart, and corrected them likewise. That changed their energies by −0.22 eV at +4, −0.17 eV at +3, −0.09 eV at +2, +0.01 eV at +1, +0.13 eV at 0, +0.13 eV at −1, +0.32 eV at −2, +0.69 eV at −3 and +0.71 eV at −4. In that cell they and the perfect crystal were last relaxed with four k-points in place of one, which by itself changed their energies by up to 0.08 eV. DD-RSH-CAM wasn't run in that cell, and its energies at those charges are given the same changes. Any other charge takes the change of the nearest one that was repeated, or of that one's earlier structure where the larger cell chose another.", "As the Fermi level rises through the gap, the defect's charge goes from +2 to +1, then 0. (+2/+1) lies 0.31 eV above the valence-band top and 0.10 eV below the conduction-band bottom. (+1/0) isn't settled: at a charge of 0, a further electron may well be held like the one before it, but this method can't show by how much. It isn't known whether the defect can turn negative.", "Counting from the valence-band top, the study from r²SCAN+rVV10's energies, in HSE06's gap of 0.6 eV, has (+3/+2) at 0.05 eV; (+2/+1) at 0.28 eV; (+1/−1) unsettled at 0.59 eV. That puts (+3/+2) 0.57 eV and (+2/+1) 0.33 eV below HSE06's conduction-band bottom. Not all of that study's levels are settled.", "At a charge of +2, with two unpaired electrons and 83% of the atoms' spin on one Ti, it has 8 Te at 2.85 to 3.25 Å. At a charge of +1, with one unpaired electron and 77% of the atoms' spin on one Ti, it has 6 Te at 2.68 to 3.05 Å.", "The defect's own relaxation in DD-RSH-CAM gained 0.03 eV at +4, 0.19 eV at +3, 0.19 eV at +2, 0.08 eV at +1, 0.04 eV at 0, 0.11 eV at −1, 0.24 eV at −2, 0.36 eV at −3 and 0.06 eV at −4.", "Where Ti has a partly filled d or f shell, its levels are less sure, since its starting structures and spins come from semilocal functionals, and a hybrid too can misplace such a shell.", "These further numbers aren't settled. By DD-RSH-CAM's own states, at +4, +3, +2, +1, 0, −1, −2, −3 and −4, (+1/0) lies 0.23 eV inside the conduction band.", "The search was cut short on the side of more negative charges, so one that isn't counted may be stable near the conduction band."]}, "run_times": ["HSE06 single point, with a search for lower states, in our DFT code, 2 runs (54 to 55 atoms): 833 to 1,023 s each on 8 vCPUs (AMD EPYC, Intel Xeon).", "HSE06 relaxation, with a search for lower states, in our DFT code, 17 runs (54 to 55 atoms): 304 to 6,101 s each on 8 vCPUs (AMD EPYC, Intel Xeon).", "HSE06 band edges of the host in our DFT code, 2 runs (3 atoms): 18 to 27 s each on 16 vCPUs (AMD EPYC, Intel Xeon).", "HSE06 relaxation of the host's own cell in our DFT code (3 atoms): 12 s on 8 vCPUs (AMD EPYC).", "DD-RSH-CAM single point, with a search for lower states, in our DFT code (54 atoms): 665 s on 8 vCPUs (Intel Xeon).", "DD-RSH-CAM relaxation, with a search for lower states, in our DFT code, 17 runs (54 to 55 atoms): 296 to 9,671 s each on 8 vCPUs (AMD EPYC, Intel Xeon).", "DD-RSH-CAM band edges of the host in our DFT code, 2 runs (3 atoms): 32 to 43 s each on 16 vCPUs (AMD EPYC, Intel Xeon).", "DD-RSH-CAM relaxation of the host's own cell in our DFT code (3 atoms): 31 s on 8 vCPUs (Intel Xeon).", "HSE06 single point of a reference in our DFT code (2 atoms): 21 s on 8 vCPUs (AMD EPYC).", "r²SCAN+rVV10 single point, with a search for lower states, in our DFT code, 5 runs (54 to 55 atoms): 148 to 306 s each on 8 vCPUs (AMD EPYC, Intel Xeon).", "r²SCAN+rVV10 single point of a reference in our DFT code (2 atoms): 5 s on 8 vCPUs (AMD EPYC)."]}